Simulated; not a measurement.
{"formula": "AgAu5Si", "space_group": "P4/mmm", "property": "plasma frequency and Fermi velocity", "method": {"name": "r²SCAN", "program": "The DFT code and BoltzTraP2 26.3.1", "known_error": "In our tests on 28 metals, its plasma frequencies missed the measured ones by 13% in the median and were mostly too high, most of all in the magnets Fe and FeSn, at 1.7 and 2.6 times the measured."}, "notes": ["BoltzTraP2 interpolated the bands from 390 irreducible k-points. The sums over the Fermi surface are at 300 K, without spin–orbit coupling. The plasma frequency is Drude's, unscreened. All electrons are taken to have one mean free path λ, which isn't calculated. Correlations that make electrons heavier are left out."], "caution": "The crystal's structure or ground state is in some doubt; see the notes after the results.", "values": {"plasma_frequency_eV": 7.36, "rms_fermi_velocity_1e5_m_per_s": 10.8, "resistivity_times_mean_free_path_1e-16_ohm_m2": 10.3, "lowest_plasma_frequency_eV": 7.05, "highest_plasma_frequency_eV": 7.51, "resistivity_times_mean_free_path_along_best_axis_1e-16_ohm_m2": 9.68, "resistivity_times_mean_free_path_along_worst_axis_1e-16_ohm_m2": 11.7}, "structure": {"cell": {"a": 4.179, "c": 7.059}, "sites": [["Ag", "1a", 0, 0, 0], ["Au", "1c", 0.5, 0.5, 0], ["Au", "4i", 0, 0.5, 0.2924], ["Si", "1b", 0, 0, 0.5]], "relaxed_in": "r²SCAN", "starting_structure": "a calculated one from the Alexandria database"}, "ground_state": {"method": "r²SCAN", "program": "dft", "energy_above_hull_meV_per_atom": 25, "magnetic_order": "none"}, "notes_on_the_results": {"notes": ["The plasma frequency is 7.51 eV in the ab plane and 7.05 along c, with a root mean square of 7.36. On their own k-mesh, these sums have 0.31 states per eV and atom at the Fermi level.", "The resistivity times λ is 9.68 × 10⁻¹⁶ Ω m² in the ab plane and 11.7 along c, with a harmonic mean of 10.3.", "The remaining notes are on the crystal's structure and ground state.", "Another structure of this formula, one from OQMD in space group P4/mmm too but with its atoms arranged differently, lies 19 meV per atom below the crystal."]}, "run_times": {"this_property": ["r²SCAN single point with band energies, 2 runs (7 atoms, 384 k-points): 13 s (bands at 72 k-points) and 13 s (bands at 168 k-points) on 4 vCPUs (AMD EPYC).", "r²SCAN single point with band energies, 3 runs (7 atoms, 384 k-points): from 6 s (bands at 390 k-points) to 13 s (bands at 320 k-points) on 16 vCPUs, summing to 30 s.", "BoltzTraP2, band interpolation and Boltzmann transport, 3 runs (7 atoms, 5 bands): from 9 s (72 irreducible k-points) to 16 s (390 irreducible k-points) on 4 vCPUs (AMD EPYC), summing to 34 s.", "Together these used 12 vCPU-minutes."]}}